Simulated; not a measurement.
{"film": "amorphous In–Ga oxide (In:Ga = 2:1)", "defect": "two H in an oxygen vacancy", "method": "Plane-wave PAW DFT in VASP 6.6.1, with the potentials In_d, Ga_d_GW, Zn, O and H, at 450 eV, in a periodic amorphous cell of about 72 metal atoms, made self-consistent at the one k-point (¼, ¼, ¼). Each run begins with a rough one in PBEsol, which in a charged cell gives a BRMIX warning, as it starts from neutral atoms. Every run is a single point at a structure that r²SCAN relaxed in our DFT code, in a cell that a learned potential had quenched. A defect's structure is a minimum from a search about one site. It needn't be the lowest there, nor its charge the stable one. The cell has one defect for about 100 O, and a uniform background cancels any charge. Its O are matched to the perfect film's by the least movement, which also names any vacant site, and a distance from the defect is from the nearest of that site and its H. r²SCAN and LAK are meta-GGAs, and HSE06 is a screened hybrid. A quadrupole coupling, as NMR sees it, is C_Q = eQV_zz/h, where V_zz is the largest principal value in size of the electric field gradient at the nucleus, with the atoms at rest and no spin. η is that tensor's asymmetry, from 0 to 1, and near 1 the sign of C_Q means little. Q is 2.85783 for ²H, −25.58 for ¹⁷O, 772 for ¹¹⁵In, 107 for ⁷¹Ga and 122 for ⁶⁷Zn, in mb (Pyykkö, Mol. Phys. 116, 1328, 2018), the last good to 8%. The cores are frozen, so their polarisation is left out. The atoms described are any H, any hydroxyl's O, the nearest metal to any H on metal and, where electrons are trapped, the nearby metal or pair of metals whose spheres gain most s electrons in r²SCAN. Beside an H, those must also match the metals that hold the electrons in our DFT code. If that leaves no O or no metal, the most changed one is added, which is that within 4 Å whose 1s level the defect moves most, up or down. In, Ga and Zn count as bonded to O within 2.65, 2.35 and 2.5 Å, and to H within 2.45, 2.2 and 2.25, and H to O within 1.3.", "film's_making": "The film is modelled by 8 cubic, periodic and stoichiometric cells of 180 atoms, with no surface and no hydrogen of their own. A learned potential cooled each from a melt, at 10 K/ps from 1,900 to 700 K, at no pressure. r²SCAN relaxed the cells to zero pressure, though a cube keeps a shear stress of about 1 GPa, and aged them: it put a vacancy (neutral, and +2) or a proton at each O, or a hydride beside each metal atom, relaxed, undid that and relaxed again, and kept any form that was over 0.04 eV lower with no O–O or metal–metal bond. A wider search can still find lower ones. A sputtered or ALD film isn't made so, and its structure may differ.", "known_errors": "Against PySCF's r²SCAN with all electrons in 11 small molecules, the gradients at In, Ga and Zn were on average 10 to 12% too small with the usual potentials, and 2 to 4% with semicore ones, which free the next s and p shells. With either they were about 4% too small at O, and 3% too large at H. In four cells of amorphous InGaZnO₄, semicore potentials raised In's by 10%, Ga's by 9% and Zn's by 4%. No value here is corrected for that. In five defects' cells with the usual potentials, a cutoff of 600 eV or four k-points moved an element's in r²SCAN by under 1% on average. No larger cell was tried, and no second code has repeated a film.", "lab_check": "Against seven measured couplings of Zn, Ga and O in crystalline oxides and hydroxides, r²SCAN's median miss was 20%, which misses our bar of 15%, LAK's 20% and HSE06's 18%. r²SCAN's were 20 to 26% too small at three Ga, 43% at the one Zn, and up to 17% too large at three O. With semicore potentials, which we tried afterwards, its median miss was 18%. We found none at In or H, or in a film.", "series": "Quadrupole couplings: pairs of H in oxygen vacancies in amorphous In–Ga oxide (In:Ga = 2:1)", "cell": {"name": "cell 2, site 149", "atoms_with_no_defect": "In48 Ga24 O108", "side_Å": 13.15, "film's_density_g/cm³": 6.44}, "charge": "+2", "hydrogen_is": "one H on metal and a hydroxyl", "metals_about_the_vacant_site_in_the_perfect_film": "In4", "atoms_within_4_Å_of_the_defect_or_described_below,_by_their_numbers_in_this_cell,_xyz_in_Å": "the vacant site: -0.04 -0.20 -0.22; H 179: 0.00 0.00 0.00; H 180: -2.11 1.89 0.24; O 96: -2.55 1.29 -0.44; O 137: -1.86 2.77 1.54; In 5: 1.54 1.12 -0.02; In 34: -1.02 -1.40 1.32; In 20: -1.06 0.87 -2.01; In 18: -3.98 0.80 1.22; O 164: 0.06 -0.81 -2.64; O 161: -1.80 -2.04 -0.49; In 24: -3.79 2.75 -1.58; In 32: 0.19 -2.59 -1.30; O 145: -2.22 0.10 2.18; In 0: -0.42 3.93 0.58; O 98: -2.39 4.30 -1.01; O 107: 0.63 -2.66 0.77; O 167: 0.27 2.44 -1.26; O 125: 0.49 -0.53 2.78; O 108: 0.82 2.32 1.62; O 90: 2.45 0.07 -1.82; Ga 56: -3.29 3.43 2.58; In 44: -0.77 1.45 2.99; O 149: 3.01 -0.35 0.80; O 154: -5.26 2.12 -0.12; O 77: -1.98 2.46 -3.00; O 127: -4.29 4.21 1.12; In 21: 2.11 -1.87 2.13; O 147: -4.92 2.27 2.54; O 80: -2.66 -0.48 -2.81; O 151: -2.48 2.39 4.01; Ga 50: 1.76 -0.37 -3.59; O 73: 2.45 -2.96 -1.25; O 134: -5.03 -0.64 -0.08", "nuclei": [{"nucleus": "²H of atom 179", "is": "an H on metal", "neighbours_(and_how_many_O_each_metal_has)": "In at 1.90 Å (5 O), In at 2.18 Å (5 O), In at 2.43 Å (5 O); nearest O at 2.76 and 2.77 Å", "C_Q_MHz": {"r²SCAN": 0.039, "LAK": 0.041, "HSE06": 0.041}, "η": {"r²SCAN": 0.4, "LAK": 0.4, "HSE06": 0.4}}, {"nucleus": "²H of atom 180", "is": "a hydroxyl's H", "neighbours_(and_how_many_O_each_metal_has)": "nearest O at 1.012 and 1.59 Å; its O has In at 2.20 Å (5 O), In at 2.23 Å (6 O), In at 2.25 Å (6 O)", "C_Q_MHz": {"r²SCAN": 0.168, "LAK": 0.164, "HSE06": 0.169}, "η": {"r²SCAN": 0.09, "LAK": 0.1, "HSE06": 0.09}}, {"nucleus": "¹⁷O of atom 96", "is": "a hydroxyl's O", "neighbours_(and_how_many_O_each_metal_has)": "In at 2.20 Å (5 O), In at 2.23 Å (6 O), In at 2.25 Å (6 O); H at 1.012 Å", "from_the_defect_Å": 1.01, "in_the_perfect_film": "In at 2.05 Å (6 O), In at 2.08 Å (6 O), In at 2.10 Å (6 O)", "moved_from_there_Å": 0.27, "in_the_perfect_film_in_r²SCAN": {"C_Q_MHz": 5.34, "η": 0.48}, "C_Q_MHz": {"r²SCAN": -3.33, "LAK": -3.69, "HSE06": 3.27}, "η": {"r²SCAN": 0.95, "LAK": 0.8, "HSE06": 0.99}}, {"nucleus": "¹¹⁵In of atom 5", "is": "the nearest metal to an H on metal", "neighbours": "O at 2.16, 2.20, 2.24, 2.24 and 2.27 Å; H at 1.90 Å; nearest metal In at 3.27 Å", "from_the_defect_Å": 1.9, "in_the_perfect_film": "O at 2.08, 2.12, 2.24, 2.25, 2.25 and 2.35 Å; nearest metal In at 3.24 Å", "moved_from_there_Å": 0.08, "in_the_perfect_film_in_r²SCAN": {"C_Q_MHz": 197, "η": 0.34}, "C_Q_MHz": {"r²SCAN": 77, "LAK": 77, "HSE06": 81}, "η": {"r²SCAN": 0.46, "LAK": 0.43, "HSE06": 0.49}}], "other_atoms_within_4_Å": {"columns": "the atom (and its neighbours), its distance from the defect in Å, C_Q in MHz in the perfect film in r²SCAN, the same here in r²SCAN, LAK and HSE06, and η here in r²SCAN", "rows": ["O 137 (In2Ga) 1.59 3.72 -2.94 -2.77 -3.09 0.31", "In 34 (5 O and 1 H, was 6 O) 2.18 -171 218 217 232 0.90", "In 20 (5 O and 1 H, was 6 O) 2.33 212 228 225 240 0.84", "In 18 (6 O) 2.38 -216 -127 -127 -134 0.93", "O 164 (In3Ga) 2.50 2.41 2.51 2.38 2.59 0.69", "O 161 (In3) 2.56 5.23 5.57 5.17 5.84 0.35", "In 24 (6 O) 2.62 237 227 223 238 0.56", "In 32 (6 O, was 7 O) 2.63 -184 -241 -240 -256 0.64", "O 145 (In3Ga) 2.64 1.27 1.86 1.76 1.93 0.54", "In 0 (7 O) 2.66 -275 285 -284 -300 1.00", "O 98 (In4) 2.72 -3.19 -3.15 -3.02 -3.27 0.75", "O 107 (In3Ga) 2.73 2.70 2.84 2.53 3.08 0.23", "O 167 (In4, was In5) 2.76 -2.27 -2.32 -2.14 -2.51 0.18", "O 125 (In3Ga, was In4Ga) 2.87 -0.71 0.85 0.81 0.89 0.87", "O 108 (In4) 2.94 -2.02 -1.79 -1.72 -1.83 0.99", "O 90 (In3Ga) 2.97 2.28 2.10 2.03 2.14 0.56", "Ga 56 (5 O) 3.04 9.7 13.4 13.4 13.9 0.51", "In 44 (6 O) 3.09 -234 -164 -163 -171 0.38", "O 149 (In4) 3.13 1.91 2.36 2.34 2.39 0.60", "O 154 (In2Ga2) 3.17 2.59 -1.94 -1.91 -1.97 0.41", "O 77 (In4) 3.29 -2.12 -2.17 -1.94 -2.37 0.40", "O 127 (InGa2) 3.30 4.71 4.83 4.59 5.00 0.26", "In 21 (6 O) 3.53 -160 -129 -129 -135 0.34", "O 147 (In2Ga2) 3.65 -2.52 -2.47 -2.34 -2.55 0.79", "O 80 (In3Ga) 3.69 -1.94 -1.61 -1.49 -1.70 0.26", "O 151 (InGa2, was In2Ga2) 3.82 4.00 4.83 4.58 5.01 0.36", "Ga 50 (5 O) 3.83 8.1 6.4 6.4 6.7 0.94", "O 73 (In3Ga) 3.85 -1.65 -1.85 -1.74 -1.98 0.73", "O 134 (In3Ga) 3.88 1.90 1.52 1.50 1.50 0.48"]}, "run_times": ["r²SCAN ground state, with core levels and field gradients, in VASP, 2 runs (180 to 181 atoms): 728 to 943 s each on 16 vCPUs (AMD EPYC, Intel Xeon).", "LAK ground state, with core levels and field gradients, in VASP (181 atoms): 1,489 s on 16 vCPUs (AMD EPYC).", "HSE06 ground state, with core levels and field gradients, in VASP (181 atoms): 2,619 s on 16 vCPUs (Intel Xeon)."]}